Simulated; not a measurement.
{"formula": "Ra2ScCmO6", "space_group": "Fm-3m", "property": "band gap", "method": {"name": "HSE06, without phonons or spin–orbit coupling", "program": "The DFT code, with its own PAW data", "known_error": "We have no test on such magnets, and in our tests on four magnetic dioxides of actinides HSE06 missed the measured gap by 0.3 eV on average."}, "notes": ["HSE06 with spin–orbit coupling isn't set up here for magnets.", "Spin–orbit coupling, which is left out, may change this gap.", "The remaining notes are on the crystal's structure and ground state.", "Nearly all the compounds of Cm and Ra from which the hull is built are copies of like elements' compounds, so a missing competing phase is likelier than usual.", "A partly filled 5f shell has several states in r²SCAN, and a calculation can end in one that is up to 0.1 eV per atom above the lowest, with another gap and another ranking of the magnetic orders.", "The ground state's moments on curium are the spins alone, without the orbital moments that spin–orbit coupling brings. The real moments on curium, and their order, may be quite different, or they may vanish.", "r²SCAN can choose the wrong magnetic order in a metal."], "caution": "The crystal's structure or ground state is in some doubt; see the notes after the results.", "values": {"band_gap_eV": 0.13, "gap_type": null, "least_direct_gap_eV": null, "band_gap_with_spin_orbit_eV": null}, "structure": {"cell": {"a": 8.571}, "sites": [["Ra", "8c", 0.25, 0.25, 0.25], ["Sc", "4a", 0, 0, 0], ["Cm", "4b", 0.5, 0.5, 0.5], ["O", "24e", 0.2476, 0, 0]], "relaxed_in": "r²SCAN", "starting_structure": "a guess, made by putting other elements into another crystal's structure, with its cell estimated from like compounds, by learned potentials and a fit to DFT's volumes"}, "ground_state": {"method": "r²SCAN", "program": "dft", "energy_above_hull_meV_per_atom": 9, "band_gap_eV": 0.0, "band_gap_with_spin_orbit_eV": 0.0, "magnetic_order": "ferromagnetic"}, "notes_on_the_results": {"notes": ["By itself the majority spin has a gap of 0.13 eV, and the minority spin one of 4.98.", "The band edges were sought over the whole zone, but the least direct gap wasn't.", "HSE06's state is the lowest that the DFT code found in a search among other orbitals, spin states and valences, in the ground state's cell and magnetic order.", "It lies 8.1 meV per atom below the state that HSE06 reaches without a search, which has no gap.", "Its electrons have less symmetry than the structure, which wasn't relaxed in that state.", "A distortion would probably widen the gap.", "The search can miss a lower state, and doesn't try orders of the charges or orbitals that need a larger cell.", "The gap is from a k-mesh of 125 points, and changes by under 1% on one of 343.", "The remaining notes are on the crystal's structure and ground state.", "A distortion to a lower symmetry strains the crystal by up to 1.0% and shifts atoms by up to 0.05 Å, which is averaged out in the structure that is given.", "r²SCAN puts the filled 5f levels of curium too high and the empty ones too low, which can close a gap, and then makes its magnetic order unreliable. Such salts are usually insulators, so the real crystal may well have a gap."]}, "run_times": {"this_property": ["HSE06 single point (10 atoms, 5×5×5 k-mesh, spin-polarised): 49 s on 16 vCPUs (Intel Xeon).", "HSE06 search for a lower state of the electrons (10 atoms, 5×5×5 k-mesh, spin-polarised): 20 min on 16 vCPUs (Intel Xeon).", "HSE06 single point with a search for the band edges (10 atoms, 5×5×5 k-mesh, spin-polarised): 28 s on 16 vCPUs (Intel Xeon).", "HSE06 single point with a search for the band edges, on a denser k-mesh (10 atoms, 7×7×7 k-mesh, spin-polarised): 81 s on 16 vCPUs (Intel Xeon).", "Together these used 6.0 vCPU-hours."]}}